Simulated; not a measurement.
{"film": "Cu", "face": "Cu(111)", "precursor": "Cu(hfac)2", "co_reactants": ["AlH3(N(CH3)3)"], "abbreviations": {"Hhfac": "hexafluoroacetylacetone (enol), C5H2O2F6", "hfac": "hexafluoroacetylacetonate, C5HO2F6"}, "about": "A calculated cycle of thermal atomic layer deposition (ALD), in growth on one face of the film itself, so it says nothing of nucleation on another material. Its values are calculated, and use a measurement only where they say so. The precursor and the process may never have been tried, and volatility wasn't calculated. * marks an adsorbed species, (g) a gas and (s) a solid. Formulas show which atoms are joined, and no multiple bonds.", "caveat": "In rev-vdW-DF2's tests of this slab with Cl, CO and an adatom, a finer k-mesh than the energies' moved an energy of adsorption by up to 0.02 eV (1.4%), a wider cell (where the site was the same) by 0.03 eV (2.2%), and more held layers by 0.04 eV (3.0%), where the percentages are of those energies' mean size.", "series": ["Thermal ALD on Cu(111) with AlH3(N(CH3)3), in which the metal's precursor changes", "Thermal ALD on Cu(111) from Cu(hfac)2, in which the co-reactant changes", "Thermal ALD from Cu(hfac)2 and AlH3(N(CH3)3), in which the film or its face changes"], "conditions": "Cu(hfac)2 at 10 Pa for 2 s, then AlH3(N(CH3)3) at 100 Pa for 10 s, each followed by 5 s in vacuum.", "method": {"slab": "The slab was cut from the crystal at rev-vdW-DF2's lattice (a = 3.608 Å), and is 6.2 Å thick, with its lowest 50% of atoms held.", "dft": "Plane-wave PAW DFT in our DFT code. Each adsorbed fragment and each step was calculated alone on a slab about 11 to 14 Å wide. Learned potentials proposed poses and paths, and rev-vdW-DF2 gave the structures and the adsorbates' harmonic vibrations. r²SCAN+rVV10, optB88-vdW and RPBE are single points on those. optB88-vdW is close kin to rev-vdW-DF2, so their agreement shows little. RPBE has no dispersion, and can leave a molecule unbound on those structures, which acts as a false barrier to its landing, so its kinetics means little for bulky precursors.", "network": "The steps were listed by rule: the loss of each ligand, the scissions of small fragments, chosen transfers of H and of ligands, and the ways to volatile products. A step outside that list may be faster. A metal complex or silane that any of our cycles doses is taken only in the pose in which it lands, even where a step makes it on the face. Some have a form that is lower by 0.2 to about 2 eV, so such a step can be far too slow. A larger ligand breaks down only by the one or two routes that a rough search with the learned potential PET-MAD found easiest, and takes H in one order. That choice matters: for one Ru precursor, adding other cycles' carbon fragments cut the growth 7 to 600 times, and the precursor's own deposition thousands of times. The co-reactant by itself runs on all this cycle's steps, which depend on the precursor's ligands, so its own deposit, and whether growth counts as self-limited, can differ greatly between cycles on one face.", "rates": "Harmonic transition-state theory, on the adsorbates' own modes less a saddle's lowest, with those under 50 cm⁻¹ raised to that, and ideal gases with their full entropy. There's no tunnelling, and equivalent paths count once. Diffusion and a molecule's landing in its adsorbed state are assumed to have no barrier. An atom joins or leaves a solid, with no barrier, as a bare adatom. On a flat face a lone one usually lies well above the solid, so the last ligand may leave more easily at a real step or island. A metal atom can also do so with one of the face's O, as at a kink, and in a further run with one halogen. Either can give etching, which may or may not be real. Where DFT's layers of a compound film's own elements, or of Al or Zn, gather into islands, atoms also pass straight between those and the solids, which can speed etching as well as growth, though a step's values are a lone adatom's. Other atoms first have to leave theirs.", "simulation": "Our own mean-field rate equations, with 15 sites a nm² and nothing fitted to measurements, ran from the clean face for up to 100 cycles. Residues can go on building up for thousands, so even a growth that isn't marked as still changing may later fall, or stop. By-products never return, one with a metal, Si or B but no C or H leaves no faster than its vapour pressure in that functional allows (where it isn't also a reactant, and the calculated solids and 100 Pa of O2 can make it up; RPBE's is often many powers of ten above the others', and can give false etching), and the face keeps its structure. In a cycle, residues stay on top and block the face, and a solid that their chemical potentials favour is only noted. The precursor was also run by itself, on the steps that all its cycles on this face share, and once more with its metal's carbides, nitrides, oxides and phosphides free to grow and one atomic layer of the film within reach. Any carbon of its own can also become graphite, with no barrier, in a third such run, and in no other. In those three its own O, and its N except on a nitride, are crowded as its other fragments are. No other solid has a surface of its own, so the model can miss the growth of an oxide that ends a real window. The cycles ended sooner only where they repeated exactly, or were very slow to integrate. Any others are marked as still changing if their deposit varied by over 5% plus 0.005 atoms a nm² in the last 30, unless they swing. A swing's mean can depend on the time steps. Bare foreign adatoms that are under 1e-20 a site name no solid, unless the face also holds islands of them, or bare carbon chains.", "crowding": "A fragment's binding weakens as in DFT's layers of it, or of one with the same two or more atoms other than H, and steeply beyond the densest, which a small cell can make too sharp for a large ligand. Any other, and NH3, is raised by the layer's spreading pressure times its van der Waals footprint, and if it's volatile by at most its binding. Any attraction in DFT's layers is left out, unless single atoms gather into islands. A gas with a calculated vapour pressure counts as volatile above 1e-4 Pa, a sharp switch that can itself start or stop the growth. Only this cycle's own layers lend their curves, so another cycle on this face may crowd the same fragment differently. A molecule that may lie on top of the layer takes almost no room, so one that evaporates slowly can pile up past a layer. A metal complex's saddle is raised as its reactants are, and any other by the mean of its two sides. There are no hydrogen bonds between unlike species, so NH3 and H2O are hindered too much. In 5678 of our rev-vdW-DF2 calculations of a fragment or a saddle in a layer of another, made after this rule was chosen, the mean rise was 0.52 eV, and 0.80 eV by this rule, whose mean error was 0.50 eV (77% of the rises' mean size). 40% of those layers were of O, CO, Cl or F, and 75% on pure metals. A full layer can jam, since a step's products need their whole size in it, which can give a false lack of growth. Growth can be very sensitive to those sizes: making one residue 7% smaller cut one cycle's a hundredfold, and giving fragments that differ only in H their own sizes, in place of one, moved some onsets by over 200 K, in several functionals alike. The model also assumes that H crowds only H, that bare metal atoms crowd only each other, that a co-reactant's own O, N, halogen, Si, B, Al or Zn species crowd only each other (but for O beside a halide or oxide precursor), and that all the rest crowd each other. In DFT's layers those groups do crowd each other. The assumption stands in for a real layer's defects and for reactions on top of it, so the groups' amounts can add up to more than a real face holds. One further run has a single group. Where a layer was calculated in two cells, and its lone fragment binds more strongly in the wider one than in the narrower, that gain is left out, as is any smaller repulsion. Once off its Al, the alane's amine is crowded with the precursor's residues, on its own layer's curve, but is raised by at most its binding."}, "checks_against_measurements": ["This model missed our pass mark against published processes (70% of each outcome right, and temperatures within 50 K, better than guessing their median and 75% in order). So did an earlier version, whose cases guided its changes. It ran at its own doses, on flat faces, and is fitted to no case, but wasn't built blind to any. Growth counted, self-limited or not, at any temperature that the paper tried, unless one foreign solid stayed favoured. The figures are rev-vdW-DF2's. Its new cases are too few for a pass. Of 6 processes that grew the metal, it grew it in 3, but all of those are just old cases with one more dose. In 6 that grew an oxide or a nitride, it grew no metal, but nothing else either. For 7 precursors, its temperatures of decomposition were a mean 219 K from the published ones (42% of the absolute temperature; +162 K with its sign), or 120 K (23%; +40 K) if their carbon can become graphite, against 85 K for guessing their median. Many of the published ones are only upper bounds, and one is disputed. On the old cases, which are no test of the changes, it grew the metal in 19 of the 24 that did (RPBE in 4, and rev-vdW-DF2 in 2 if every adsorbate crowds every other), and wrongly in 3 of the 11 that didn't. It was off by 78 K (16%; +58 K) in 18 lowest reported temperatures of growth, against 47 K for guessing, and by 267 K (50%; +255 K) in 8 of decomposition, or 126 K (24%; +37 K) with graphite, against 86 K. Temperatures outside 50 to 650 °C count as those ends, and without graphite 9 of the 15 precursors didn't decompose below 650 °C. Most of the processes that grew the metal burn the ligands of Ru, Rh or Ir, and none confirms the model's growth from a chloride, or of a silicide or an aluminide.", "The model also missed our pass mark on published processes for Co, Cu, Ni, Pt, W and four nitrides, with no silicide or aluminide among them. They were listed beforehand, but the model was then changed after runs on closely related cycles, and a few weren't calculated. In rev-vdW-DF2 it grew the metal in 13 of 15 that did (7 if every adsorbate crowds every other, and 4 in RPBE), though two of those were only a Cu precursor's own decomposition. The count stayed at 13 until more of nitrogen's steps were added, which made it 14, but that came after these results had been seen, so the gain is no test. It grew the metal in just 2 of 12 more that had been set aside as poorer tests. It grew a conducting nitride in 2 of 10 that did, and only from 450 °C. Of 28 that gave an oxide, another nitride or nothing, it wrongly grew the conductor in 11 (4 with that crowding), and nothing in 14. With O₂ or O₃ as the only co-reactant, all 12 processes of Co, Cu, Ni and W really gave oxides, but it gave the metal in 7. It was off by a mean 122 K (23% of the absolute temperature; +89 K with its sign) in 11 lowest reported temperatures of growth, most of all on the nitrides, against 79 K for guessing their median. In 11 temperatures of decomposition, many only bounds and none on Cu or Ni, it was off by 264 K (51%; +264 K), or 135 K (26%; +84 K) with graphite, against 66 K. Those figures count as 650 °C the 2 that didn't grow below that, and the 7 that didn't decompose (1 with graphite).", "Against the tabulated enthalpies of 26 whole reactions of 12 precursors (halides, carbonyls and RuO₄), for each molecule of precursor, the mean absolute error was 1.57 eV (47% of the mean size) in rev-vdW-DF2, 1.59 (47%) in r²SCAN+rVV10, 1.94 (57%) in optB88-vdW and 1.76 (52%) in RPBE. Every one was too far uphill in every method, so the methods' spread doesn't show this error. VASP repeated three of them in all but RPBE, and was a further 0.05 to 0.36 eV uphill (2% to 13% of the error). In rev-vdW-DF2, 93 differences between them of over 0.3 eV (5.1 on average) were 15% off, and 95% had the right sign. So rev-vdW-DF2 missed our pass mark (0.5 eV and 15%). For 3 that burn two precursors' ligands, the mean absolute error was 5.53 eV (8.9% of the mean size) in rev-vdW-DF2, 4.46 (7.1%) in r²SCAN+rVV10, 5.67 (9.1%) in optB88-vdW and 4.88 (7.8%) in RPBE. So rev-vdW-DF2 missed our pass mark (the same).", "Against 15 barriers of small molecules on Ru, Rh, Ir and NiAl, derived from measurements (three are those of functionals that match molecular beams, one of them RPBE), the mean absolute error was 0.41 eV (46% of the mean size) in rev-vdW-DF2, 0.50 (55%) in r²SCAN+rVV10, 0.35 (39%) in optB88-vdW and 0.16 (18%) in RPBE. On average rev-vdW-DF2 put the 7 from the gas 0.56 eV (77%) too low, the 5 splittings on the surface 0.29 eV (31%) too low and the 3 recombinations 0.28 eV (22%) too high. In rev-vdW-DF2, 29 differences between them of over 0.2 eV (0.87 on average) were 58% off, and 86% had the right sign. So rev-vdW-DF2 missed our pass mark (0.2 eV and 25%, with differences under 50% off and 85% right in sign). RPBE met it. Trends between faces are barely tested. No measured case had a halogen, a precursor or a large ligand, or was on Mo or a silicide.", "Against 9 binding energies of H, O and small molecules on Ru, Rh and Ir, derived from measurements, the mean absolute error was 0.33 eV (29% of the mean size) in rev-vdW-DF2, 0.49 (43%) in r²SCAN+rVV10, 0.33 (29%) in optB88-vdW and 0.29 (25%) in RPBE. In rev-vdW-DF2, all of them were too strong. RPBE's error is mostly that of NH₃ and two alkanes, which it binds too weakly or not at all. In rev-vdW-DF2, 7 differences between them of over 0.2 eV (0.61 on average) were 25% off, and 100% had the right sign. So rev-vdW-DF2 missed our pass mark (0.2 eV and 25%, with differences under 50% off and 85% right in sign). Trends between faces are barely tested. No measured case had a halogen, a precursor or a large ligand, or was on Mo or a compound."], "this_network": {"fragments": 115, "steps": {"with a saddle": 168, "with an estimated top": 1, "dropped, since a fragment of theirs falls apart by itself": 1}, "layers": 20}, "how_steps_are_given": "Each functional's list is the reaction energy and the barrier (electronic, in eV), and log10 of the rate constant per second at 200, 300 and 400 °C. All are for the bare face, and count from reactants that lie apart, so crowding changes them. A rate is the constant times each reactant's coverage, and a landing's is for one site at its dose's pressure. The bonds and the prefactor are rev-vdW-DF2's, and the prefactor goes with the electronic barrier at 300 °C. The lists of fastest steps rank only scissions, chosen transfers and desorption, and not additions or most other reverse steps, which may be faster.", "cycle": {"simulation": "rev-vdW-DF2's at 50 °C", "outcome": "the cycles deposit an excess of the co-reactant's metal, off the film's composition, with solid CuAl favoured; the co-reactant by itself, from the clean face, goes on depositing its own metal", "its last cycle's balance for each Cu atom, to two figures, without traces but with side reactions, which an endless supply of gas can make huge": "Cu(hfac)2(g) + 4600 AlH3(N(CH3)3)(g) → 4600 Al(s) + Cu(s) + 1.2 AlH2(hfac)(g) + 0.75 Hhfac(g) + 4600 N(CH3)3(g) + 6900 H2(g)", "route": "One closed route along that cycle's net flows, for one unit of Cu. Others run beside it, so its net reaction needn't be the balance.", "net": {"reaction": "Cu(hfac)2(g) + 2 AlH3(N(CH3)3)(g) → Cu(s) + 2 AlH2(hfac)(g) + 2 N(CH3)3(g) + H2(g)", "electronic energy, and free energy at 200, 300 and 400 °C with each gas at 1 bar, in eV": {"rev-vdW-DF2": [-2.94, -4.45, -4.73, -5.02], "r²SCAN+rVV10": [-2.68, -4.19, -4.47, -4.76], "optB88-vdW": [-2.86, -4.37, -4.66, -4.94], "RPBE": [-3.06, -4.57, -4.85, -5.14]}, "agreement": "The functionals agree on the sign at 300 °C, where they differ by up to 0.38 eV, or 8% of its mean size.", "by_other_methods": {"about": "Enthalpy at 298 K, partly from measurement. The gases and the solid's free atoms are in each method, in Gaussians, with rev-vdW-DF2's vibrations. The atoms condense by their elements' measured enthalpies of sublimation (CRC Handbook, 2000), and a compound forms from its elements in rev-vdW-DF2. It has no spin–orbit coupling, whose lowering of a heavy atom would put deposition further downhill. No rate or simulation uses it. Against the tabulated enthalpies of 12 reductions of gaseous halides and oxides by H₂, the mean absolute error was 0.46 eV (20% of the mean size) in ωB97M-V, 0.55 (23%) in ωB97M(2) and 0.35 (15%) in CCSD(T). So ωB97M-V missed our pass mark (0.5 eV and 15%). On the 26 reactions by which the slabs' methods were checked, the mean absolute error was 0.72 eV (21% of the mean size) in ωB97M-V, 0.85 (25%) in ωB97M(2) and 0.32 (9.4%) in CCSD(T). On the 3 that burn ligands, the mean absolute error was 1.68 eV (2.7% of the mean size) in ωB97M-V, 1.68 (2.7%) in ωB97M(2) and 0.32 (2.1%) in CCSD(T) (on the 1 that gave a value). No scored case had Rh or Ir.", "enthalpy_at_25_°C_eV": {"ωB97M-V": -2.73, "ωB97M(2)": -2.75}}}, "doses": [{"dose": "Cu(hfac)2", "sum": "Cu(hfac)2(g) + 2 AlH* + 2 H* → Cu(s) + 2 AlH2(hfac)(g)", "steps": [{"step": "Cu(hfac)2(g) → Cu(hfac)2*", "rev-vdW-DF2": [-1.65, 0.0, 3.6, 3.5, 3.5], "r²SCAN+rVV10": [-2.08, 0.0, 3.6, 3.5, 3.5], "optB88-vdW": [-2.04, 0.0, 3.6, 3.5, 3.5], "RPBE": [0.42, 0.42, -5.9, -4.9, -4.2]}, {"step": "Cu(hfac)2* → Cu(hfac)* + hfac*", "rev-vdW-DF2": [0.04, 0.1, 11.5, 11.7, 11.9], "r²SCAN+rVV10": [-0.01, 0.11, 11.4, 11.6, 11.8], "optB88-vdW": [0.16, 0.16, 11.6, 11.8, 11.9], "RPBE": [-0.17, 0.04, 12.1, 12.2, 12.3], "bonds_at_the_saddle": "Cu–O 2.46 Å", "log10_prefactor": 12.6}, {"step": "Cu(hfac)* → Cu* + hfac*", "rev-vdW-DF2": [0.62, 0.69, 5.7, 7.0, 7.9], "r²SCAN+rVV10": [0.56, 0.67, 5.9, 7.1, 8.0], "optB88-vdW": [0.59, 0.63, 6.4, 7.5, 8.3], "RPBE": [1.07, 1.07, 1.6, 3.6, 5.0], "bonds_at_the_saddle": "Cu–O 3.89 Å", "log10_prefactor": 13.0}, {"step": "AlH* + H* → AlH2*", "times": "2", "rev-vdW-DF2": [0.16, 0.21, 11.0, 11.4, 11.7], "r²SCAN+rVV10": [0.18, 0.23, 10.8, 11.3, 11.6], "optB88-vdW": [0.14, 0.21, 11.1, 11.5, 11.8], "RPBE": [0.18, 0.23, 10.9, 11.3, 11.6], "bonds_at_the_saddle": "Al–H 1.93 Å", "log10_prefactor": 13.3}, {"step": "AlH2* + hfac* → AlH2(hfac)*", "times": "2", "note": "Its top is the highest of several saddles.", "rev-vdW-DF2": [-1.74, 0.02, 12.0, 12.1, 12.1], "r²SCAN+rVV10": [-1.6, 0.1, 11.2, 11.4, 11.5], "optB88-vdW": [-1.67, 0.0, 12.4, 12.4, 12.4], "RPBE": [-2.12, 0.0, 12.6, 12.5, 12.5], "bonds_at_the_saddle": "Al–O 3.96 Å", "log10_prefactor": 12.3}, {"step": "AlH2(hfac)* → AlH2(hfac)(g)", "times": "2", "rev-vdW-DF2": [1.4, 1.4, 3.3, 5.9, 7.6], "r²SCAN+rVV10": [1.9, 1.9, -2.0, 1.4, 3.9], "optB88-vdW": [1.37, 1.37, 3.6, 6.1, 7.8], "RPBE": [0.37, 0.37, 13.0, 13.1, 13.1], "log10_prefactor": 18.2}, {"step": "Cu* → Cu(s)", "reaction_energy_eV": {"rev-vdW-DF2": -0.81, "r²SCAN+rVV10": -0.97, "optB88-vdW": -0.76, "RPBE": -0.7}}]}, {"dose": "AlH3(N(CH3)3)", "sum": "2 AlH3(N(CH3)3)(g) → 2 AlH* + 2 N(CH3)3(g) + H2(g) + 2 H*", "steps": [{"step": "AlH3(N(CH3)3)(g) → AlH3(N(CH3)3)*", "times": "2", "rev-vdW-DF2": [-1.56, 0.0, 4.9, 4.9, 4.9], "r²SCAN+rVV10": [-2.0, 0.0, 4.9, 4.9, 4.9], "optB88-vdW": [-1.51, 0.0, 4.9, 4.9, 4.9], "RPBE": [-0.54, 0.0, 4.9, 4.9, 4.8]}, {"step": "AlH3(N(CH3)3)* → AlH2(N(CH3)3)* + H*", "times": "2", "rev-vdW-DF2": [-0.12, 0.08, 12.6, 12.7, 12.8], "r²SCAN+rVV10": [-0.16, 0.06, 12.9, 12.9, 12.9], "optB88-vdW": [-0.09, 0.11, 12.3, 12.5, 12.6], "RPBE": [-0.13, 0.12, 12.2, 12.4, 12.5], "bonds_at_the_saddle": "Al–H 2.02 Å", "log10_prefactor": 13.4}, {"step": "AlH2(N(CH3)3)* → AlH(N(CH3)3)* + H*", "times": "2", "rev-vdW-DF2": [-0.01, 0.13, 12.5, 12.6, 12.8], "r²SCAN+rVV10": [-0.03, 0.12, 12.6, 12.7, 12.8], "optB88-vdW": [0.03, 0.17, 12.0, 12.3, 12.4], "RPBE": [-0.07, 0.11, 12.6, 12.7, 12.9], "bonds_at_the_saddle": "Al–H 2.16 Å", "log10_prefactor": 13.7}, {"step": "AlH(N(CH3)3)* → AlH* + N(CH3)3*", "times": "2", "rev-vdW-DF2": [0.27, 0.66, 6.7, 7.9, 8.7], "r²SCAN+rVV10": [0.2, 0.73, 6.0, 7.3, 8.2], "optB88-vdW": [0.27, 0.64, 6.9, 8.1, 8.8], "RPBE": [0.56, 0.58, 7.5, 8.6, 9.3], "bonds_at_the_saddle": "Al–N 3.55 Å", "log10_prefactor": 13.7}, {"step": "N(CH3)3* → N(CH3)3(g)", "times": "2", "rev-vdW-DF2": [0.82, 0.82, 8.6, 9.9, 10.8], "r²SCAN+rVV10": [1.06, 1.06, 6.1, 7.9, 9.1], "optB88-vdW": [0.92, 0.92, 7.6, 9.1, 10.1], "RPBE": [-0.18, 0.0, 13.0, 13.1, 13.1], "log10_prefactor": 17.2}, {"step": "2 H* → H2*", "rev-vdW-DF2": [0.37, 0.91, 4.5, 6.2, 7.4], "r²SCAN+rVV10": [0.67, 1.01, 3.6, 5.4, 6.7], "optB88-vdW": [0.27, 0.94, 4.3, 6.0, 7.2], "RPBE": [0.19, 0.94, 4.3, 6.0, 7.2], "bonds_at_the_saddle": "H–H 1.00 Å", "log10_prefactor": 14.2}, {"step": "H2* → H2(g)", "rev-vdW-DF2": [0.04, 0.04, 11.2, 11.1, 11.0], "r²SCAN+rVV10": [0.05, 0.05, 11.1, 11.1, 11.0], "optB88-vdW": [0.05, 0.05, 11.1, 11.0, 11.0], "RPBE": [-0.02, 0.0, 11.9, 11.6, 11.5], "log10_prefactor": 11.4}]}]}, "competing_reactions": {"fastest_steps_of_each_reactant_and_ligand": {"Cu(hfac)2*": [{"step": "Cu(hfac)2* → Cu(hfac)* + hfac*", "values": "as above"}, {"step": "Cu(hfac)2* + H* → Cu(hfac)* + Hhfac*", "rev-vdW-DF2": [0.15, 5.1, 6.6, 7.7], "r²SCAN+rVV10": [0.53, 1.07, 2.7, 4.6, 6.0], "optB88-vdW": [0.25, 0.87, 4.8, 6.3, 7.4], "RPBE": [-0.54, 0.67, 6.9, 8.1, 8.9], "bonds_at_the_saddle": "Cu–O 2.40 Å, O–H 1.35 Å", "log10_prefactor": 14.0}, {"step": "Cu(hfac)2* → Cu(CF3C(O)CC(CF3)O)(hfac)* + H*", "rev-vdW-DF2": [0.36, 1.22, 1.7, 3.6, 5.0], "r²SCAN+rVV10": [0.08, 1.09, 3.0, 4.7, 5.9], "optB88-vdW": [0.46, 1.32, 0.6, 2.7, 4.2], "RPBE": [0.94, 1.64, -2.8, -0.1, 1.8], "bonds_at_the_saddle": "C–H 1.66 Å", "log10_prefactor": 14.3}, {"step": "Cu(hfac)2* → Cu(hfac)2(g)", "rev-vdW-DF2": [1.65, 1.65, 0.3, 3.3, 5.3], "r²SCAN+rVV10": [2.08, 2.08, -4.2, -0.5, 2.1], "optB88-vdW": [2.04, 2.04, -3.8, -0.1, 2.4], "RPBE": [-0.42, 0.0, 13.0, 13.1, 13.1], "log10_prefactor": 17.8}], "AlH3(N(CH3)3)*": [{"step": "AlH3(N(CH3)3)* → AlH2(N(CH3)3)* + H*", "values": "as above"}, {"step": "AlH3(N(CH3)3)* → AlH3* + N(CH3)3*", "rev-vdW-DF2": [0.35, 0.74, 6.1, 7.4, 8.3], "r²SCAN+rVV10": [0.26, 0.79, 5.6, 7.0, 8.0], "optB88-vdW": [0.35, 0.73, 6.3, 7.5, 8.4], "RPBE": [0.61, 0.62, 7.0, 8.1, 9.0], "bonds_at_the_saddle": "Al–N 3.51 Å", "log10_prefactor": 13.9}, {"step": "AlH3(N(CH3)3)* → AlH3(N(CH3)3)(g)", "rev-vdW-DF2": [1.56, 1.56, 1.0, 3.7, 5.6], "r²SCAN+rVV10": [2.0, 2.0, -3.7, -0.2, 2.3], "optB88-vdW": [1.51, 1.51, 1.4, 4.1, 5.9], "RPBE": [0.54, 0.54, 11.7, 12.6, 13.1], "log10_prefactor": 17.4}], "hfac*": [{"step": "hfac* → CF2C(O)CHC(CF3)O* + F*", "rev-vdW-DF2": [0.14, 0.92, 3.3, 4.9, 6.0], "r²SCAN+rVV10": [-0.16, 0.85, 4.0, 5.5, 6.5], "optB88-vdW": [0.12, 0.87, 3.8, 5.3, 6.4], "RPBE": [0.69, 1.33, -1.2, 1.2, 2.9], "bonds_at_the_saddle": "C–F 1.93 Å", "log10_prefactor": 13.0}, {"step": "hfac* → CF3C(O)CC(CF3)O* + H*", "rev-vdW-DF2": [0.37, 1.15, 1.7, 3.6, 4.9], "r²SCAN+rVV10": [0.22, 1.15, 1.8, 3.6, 4.9], "optB88-vdW": [0.46, 1.26, 0.6, 2.6, 4.1], "RPBE": [0.62, 1.3, 0.2, 2.3, 3.8], "bonds_at_the_saddle": "C–H 1.70 Å", "log10_prefactor": 13.7}], "N(CH3)3*": [{"step": "N(CH3)3* → N(CH3)3(g)", "values": "as above"}, {"step": "N(CH3)3* → CH3N(CH2)CH3* + H*", "rev-vdW-DF2": [0.75, 1.13, 3.2, 5.0, 6.3], "r²SCAN+rVV10": [0.75, 1.23, 2.1, 4.1, 5.5], "optB88-vdW": [0.81, 1.19, 2.5, 4.4, 5.8], "RPBE": [0.7, 0.98, 4.7, 6.3, 7.4], "bonds_at_the_saddle": "C–H 2.06 Å", "log10_prefactor": 14.9}]}, "the_precursor_alone": {"about": "One dose and purge of the precursor on the clean face at 400 °C, in rev-vdW-DF2's simulation.", "gases_given_off_less_taken_up_per_nm2": {"Cu(hfac)2(g)": -2.0, "HF(g)": 1.2, "Hhfac(g)": 1.1, "C2H2(g)": 0.13, "H2(g)": 0.056, "C2H4(g)": 0.018}, "left_on_each_nm2": {"CF3C(O)CC(CF3)O*": 2.5, "F*": 0.67, "CCO*": 0.62}, "one_of_its_routes": "Cu(hfac)2(g) → Cu(s) + Hhfac(g) + CF3C(O)CC(CF3)O*", "steps": [{"step": "Cu(hfac)2(g) → Cu(hfac)2*", "values": "as above"}, {"step": "Cu(hfac)2* → Cu(hfac)* + hfac*", "values": "as above"}, {"step": "Cu(hfac)* → Cu* + hfac*", "values": "as above"}, {"step": "hfac* → CF3C(O)CC(CF3)O* + H*", "values": "as above"}, {"step": "hfac* + H* → Hhfac*", "rev-vdW-DF2": [0.1, 0.88, 4.4, 6.0, 7.1], "r²SCAN+rVV10": [0.54, 1.17, 1.4, 3.5, 5.0], "optB88-vdW": [0.1, 0.91, 4.1, 5.8, 6.9], "RPBE": [-0.38, 0.68, 6.5, 7.8, 8.6], "bonds_at_the_saddle": "O–H 1.37 Å", "log10_prefactor": 13.7}, {"step": "Hhfac* → Hhfac(g)", "rev-vdW-DF2": [0.47, 0.47, 12.9, 13.1, 13.1], "r²SCAN+rVV10": [0.67, 0.67, 10.7, 11.8, 12.5], "optB88-vdW": [0.66, 0.66, 10.8, 11.9, 12.6], "RPBE": [-0.35, 0.0, 13.0, 13.1, 13.1], "log10_prefactor": 17.2}, {"step": "Cu* → Cu(s)", "values": "as above"}]}, "by_thermodynamics": {"about": "Each reactant's most favourable overall reaction by itself or with the film, whatever its rate, among the calculated solids and this network's gases, by rev-vdW-DF2's free energy at 300 °C.", "Cu(hfac)2": {"reaction": "4 Cu(s) + Cu(hfac)2(g) → 5 CuF2(s) + 8 C(s) + 2 CO2(g) + 2 HF(g)", "electronic energy, and free energy at 200, 300 and 400 °C with each gas at 1 bar, in eV": {"rev-vdW-DF2": [-5.39, -7.35, -7.71, -8.06], "r²SCAN+rVV10": [-7.94, -9.89, -10.25, -10.61], "optB88-vdW": [-6.79, -8.75, -9.11, -9.46], "RPBE": [-3.96, -5.91, -6.27, -6.63]}, "agreement": "The functionals agree on the sign at 300 °C, where they differ by up to 3.98 eV, or 48% of its mean size."}, "AlH3(N(CH3)3)": {"reaction": "AlH3(N(CH3)3)(g) → AlN(s) + 3 CH4(g)", "electronic energy, and free energy at 200, 300 and 400 °C with each gas at 1 bar, in eV": {"rev-vdW-DF2": [-4.87, -5.97, -6.21, -6.44], "r²SCAN+rVV10": [-5.29, -6.39, -6.63, -6.86], "optB88-vdW": [-4.94, -6.04, -6.27, -6.5], "RPBE": [-4.98, -6.09, -6.32, -6.55]}, "agreement": "The functionals agree on the sign at 300 °C, where they differ by up to 0.42 eV, or 7% of its mean size."}}, "decomposition_in_the_gas": {"method": "Single points in Gaussian bases in our DFT code, on PBE0-D3(BJ) structures, for the single steps that a search with the learned potential OrbMol-v2 found likeliest. Saddles have transition-state theory's rates, and bonds that break without one a ceiling, from rejoining at every collision. The rates are for 10 Pa of the vapour in 100 Pa of N2, and are forward ones alone, so less is lost where the products rejoin. Surfaces, chains and routes of several steps aren't counted, and can be far faster. Against 5 measured rates of silanes' and aluminium alkyls' eliminations at high pressure, the rates were off by a mean factor of 18.1 in ωB97M-V, 19.8 in PBE0-D3(BJ) and 86.0 in r²SCAN-D4. As free-energy barriers, in ωB97M-V, 8 differences between them of over 0.2 eV (0.68 on average) were 29% off, and 100% had the right sign. So ωB97M-V missed our pass mark (tenfold, with differences under 50% off and 85% right in sign). No transition metal's rate was checked, nor the slowing at low pressure. These rates aren't in the simulation.", "Cu(hfac)2": {"fastest_at_400_°C": "Cu(hfac)2 → Cu(hfac) + hfac", "log10 of a ceiling on the calculated channels' forward rate per second at 200, 300 and 400 °C": {"ωB97M-V": [-12.0, -6.1, -2.0], "PBE0-D3(BJ)": [-12.3, -6.5, -2.4], "r²SCAN-D4": [-9.9, -5.6, -2.3], "ωB97M(2)": [-8.6, -3.4, 0.3]}}, "AlH3(N(CH3)3)": {"fastest_at_400_°C": "AlH3(N(CH3)3) → AlH3 + N(CH3)3", "log10 of a ceiling on the calculated channels' forward rate per second at 200, 300 and 400 °C": {"ωB97M-V": [2.3, 4.2, 5.3], "PBE0-D3(BJ)": [2.3, 4.2, 5.3], "r²SCAN-D4": [2.0, 4.1, 5.2], "ωB97M(2)": [2.2, 4.2, 5.3], "CCSD(T)": [2.1, 4.1, 5.3]}}}}, "simulated_growth": {"about": "Simulated every 25 °C. Growth is the metal's atoms a nm² in the last cycle, and counts from 0.15. It's unlimited, as in chemical vapour deposition, if it's over 30 or if a dose of the precursor by itself still deposits over a quarter as much after 200 to 1,900 s of it, on the shared steps, which lack any traps or routes that this cycle's add. That deposit may then still be changing, by tenfold or more. What one reactant deposits otherwise is named at about that share, and etching is a net loss of the metal. Such rates assume an endless supply of gas. Self-limited growth needn't be saturated, since the cycle may clear the residues that stop a reactant by itself. A window is where growth is self-limited, the metal's share of the deposit is within 9 at.% of the film's, the precursor doesn't go on depositing with its residues, and no foreign solid is named. One is named only if it's favoured at the end of every dose (in unlimited growth, of the precursor's), among the elements and the incomplete set of compounds, nearly all binary, that were calculated. The face also has to hold over one atom a nm² of each of its foreign elements, even if only in whole ligands, so a solid may be favoured within a window too. Of several, the one that gains most for each of its atoms is named, though another may be more stable. All four functionals put every checked deposition from a halide, a carbonyl or RuO4 too far uphill, by about half of its enthalpy's mean size, so a lack of growth, or etching, may be false even where they agree.", "doubt": "As the precursor lands, a ligand already lets go of much of its hold on the metal, so its binding includes that, and its first barriers aren't those of the whole molecule. Whether a search finds such a form is partly chance, and can make similar precursors' binding differ by over 2 eV. The precursor's carbon has no sink in the model's main runs, so any that stays shuts the face, and limits the growth by assumption. A lack of deposition by the precursor alone, or a window's upper end, is therefore no sign that it's stable. In the other limit, if its carbon can also become graphite with no barrier, which may be too easy, the precursor alone still stops up to 650 °C in rev-vdW-DF2. Other residues, or fragments that don't reach bare C, can still shut the face, so that is no sign of stability either.", "rev-vdW-DF2": {"outcomes": {"50 to 75 °C": "the cycles deposit an excess of the co-reactant's metal, off the film's composition, with solid CuAl favoured; the co-reactant by itself, from the clean face, goes on depositing its own metal", "100 to 200 °C": "the cycles deposit an excess of the co-reactant's metal, off the film's composition, with solid C favoured; the co-reactant by itself, from the clean face, goes on depositing its own metal", "225 to 650 °C": "the cycles deposit an excess of the co-reactant's metal, off the film's composition, with solid Cu9Al4 favoured; the co-reactant by itself, from the clean face, goes on depositing its own metal"}, "°C": [100, 150, 200, 250, 300, 350, 400], "Cu in a cycle": [2.8, 3.3, 3.4, 3.4, 3.4, 3.3, 3.1], "Al in a cycle": [410000, 4100000, 13000000, 12000000, 12000000, 11000000, 11000000], "Cu from the precursor alone, with no sink for its carbon": [0, 0, 0, 0, 0, 0, 0], "Cu from the precursor alone, if its residues can form solids, and its carbon graphite, with no barrier": [0, 0, 0, 0, 0, 0, 0], "atoms from AlH3(N(CH3)3) alone, in one dose after a long exposure of the clean face": [410000, 4100000, 13000000, 12000000, 12000000, 11000000, 11000000], "C left in broken ligands by its first dose": [3.1, 10, 14, 14, 14, 14, 14]}, "r²SCAN+rVV10": {"outcomes": {"50 to 125 °C": "the cycles deposit an excess of the co-reactant's metal, off the film's composition, with solid AlF3 favoured; the co-reactant by itself, from the clean face, goes on depositing its own metal", "150 to 275 °C": "the cycles deposit an excess of the co-reactant's metal, off the film's composition, with solid C favoured; the co-reactant by itself, from the clean face, goes on depositing its own metal", "300 to 650 °C": "the cycles deposit an excess of the co-reactant's metal, off the film's composition, with solid Cu9Al4 favoured; the co-reactant by itself, from the clean face, goes on depositing its own metal"}, "°C": [100, 150, 200, 250, 300, 350, 400], "Cu in a cycle": [1.9, 3.2, 3.4, 3.2, 2.9, 2.7, 2.5], "Al in a cycle": [110000, 1500000, 11000000, 12000000, 12000000, 11000000, 11000000], "Cu from the precursor alone, with no sink for its carbon": [0, 0, 0, 0, 0, 0, 0], "Cu from the precursor alone, if its residues can form solids, and its carbon graphite, with no barrier": [0, 0, 0, 0, 0, 0, 0], "atoms from AlH3(N(CH3)3) alone, in one dose after a long exposure of the clean face": [110000, 1500000, 11000000, 12000000, 12000000, 11000000, 11000000], "C left in broken ligands by its first dose": [3.9, 11, 14, 14, 12, 11, 10]}, "optB88-vdW": {"outcomes": {"50 to 100 °C": "the cycles deposit an excess of the co-reactant's metal, off the film's composition, with solid CuAl favoured; the co-reactant by itself, from the clean face, goes on depositing its own metal", "125 °C": "the cycles deposit an excess of the co-reactant's metal, off the film's composition, with solid C favoured; the co-reactant by itself, from the clean face, goes on depositing its own metal", "150 to 475 °C": "the cycles deposit an excess of the co-reactant's metal, off the film's composition, with solid CuAl favoured; the co-reactant by itself, from the clean face, goes on depositing its own metal", "500 to 650 °C": "the cycles deposit an excess of the co-reactant's metal, off the film's composition, with solid Cu9Al4 favoured; the co-reactant by itself, from the clean face, goes on depositing its own metal"}, "°C": [100, 150, 200, 250, 300, 350, 400], "Cu in a cycle": [4.1, 3.5, 3.5, 3.4, 3.3, 3.1, 2.8], "Al in a cycle": [83000, 660000, 3700000, 10000000, 12000000, 11000000, 11000000], "Cu from the precursor alone, with no sink for its carbon": [0, 0, 0, 0, 0, 0, 0], "Cu from the precursor alone, if its residues can form solids, and its carbon graphite, with no barrier": [0, 0, 0, 0, 0, 0, 0], "atoms from AlH3(N(CH3)3) alone, in one dose after a long exposure of the clean face": [83000, 660000, 3700000, 10000000, 12000000, 11000000, 11000000], "C left in broken ligands by its first dose": [0.4, 4.8, 12, 14, 14, 14, 13]}, "RPBE": {"outcomes": {"50 to 650 °C": "the cycles deposit an excess of the co-reactant's metal, with solid Cu9Al4 favoured; the co-reactant by itself, from the clean face, goes on depositing its own metal"}, "°C": [100, 150, 200, 250, 300, 350, 400], "Cu in a cycle": [0, 0, 0, 0, 0, 0, 0], "Al in a cycle": [9200, 61000, 290000, 830000, 1500000, 1700000, 1400000], "Cu from the precursor alone, with no sink for its carbon": [0, 0, 0, 0, 0, 0, 0], "Cu from the precursor alone, if its residues can form solids, and its carbon graphite, with no barrier": [0, 0, 0, 0, 0, 0, 0], "atoms from AlH3(N(CH3)3) alone, in one dose after a long exposure of the clean face": [9200, 61000, 290000, 830000, 1500000, 1700000, 1400000], "C left in broken ligands by its first dose": [0, 0, 0, 0, 0, 0, 0]}, "rev-vdW-DF2, if every adsorbate crowds every other": {"50 to 400 °C": "no growth of Cu, with solid Cu9Al4 favoured", "425 to 650 °C": "no growth of Cu, with solid Cu9Al4 favoured; the co-reactant by itself, from the clean face, goes on depositing its own metal"}}, "one_simulated_cycle": {"about": "Cycle 24 of rev-vdW-DF2's simulation at 50 °C, on each nm². Only the largest amounts are given.", "doses": [{"dose": "Cu(hfac)2", "gases_given_off_less_taken_up": {"Cu(hfac)2(g)": -3.6, "AlH2(hfac)(g)": 1.8}, "left_after_its_purge": {"Al*": 13, "hfac*": 2.8, "Al(hfac)*": 2.5}}, {"dose": "AlH3(N(CH3)3)", "gases_given_off_less_taken_up": {"H2(g)": 25000, "N(CH3)3(g)": 16000, "AlH3(N(CH3)3)(g)": -16000, "Hhfac(g)": 2.7, "AlH2(hfac)(g)": 2.6, "HF(g)": 0.012}, "left_after_its_purge": {"Al*": 13, "AlH*": 2.4, "H*": 1.3}}]}, "simulated_window_up_to_400_°C": {"rev-vdW-DF2": "none", "r²SCAN+rVV10": "none", "optB88-vdW": "none", "RPBE": "none", "agreement": "No functional has one.", "rev-vdW-DF2, if every adsorbate crowds every other": "none"}}